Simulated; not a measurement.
{"title": "Electromigration: the electrons' wind on dissolved Ag as it jumps into a vacancy of Cu", "method": "Plane-wave PAW DFT, at 570 eV with a Fermi–Dirac smearing of 0.1 eV and no spin–orbit coupling, in a cell of 64 sites at the cold lattice. r²SCAN relaxed this named jump's ends, from shaken starts, and its path, by a nudged elastic band of five images, and searched its start and top for lower electronic states. Other routes through the crystal weren't searched here. On a spline through that band, and with no further relaxation, 9 images (half of them by symmetry) gave self-consistent Hamiltonians on 5×5×5 k-points, which the program projected on s, p and d orbitals on 2×2×2. The highest energy is that of a parabola through the top three. The wind is from our own script, and not from that program. It sets each Hamiltonian into the infinite crystal, solves for the scattered waves at the Fermi level (broadened by 0.06 eV) to all orders, fills them as a current would with one relaxation time for all, and sums their work on the atom and its yielding neighbours. Between images it interpolates the Hamiltonians by a cubic, and takes more points of that wherever the force peaks. PBEsol, RPBE and LAK take the same path, scaled to each one's own volume of the crystal, and start from the same spin state. This is a jump in the bulk, whereas atoms in a thin line mostly move along its boundaries and faces. LAK's energies aren't given.", "our tests": "From cells of 64 sites to ones of 108 or 125, r²SCAN's K changed by 1 to 11% for the own atoms of Al, Cu and Mo, by 9 µΩ·cm (over half of a value near zero) for Rh's, and by 40% for Ni in NiAl. From about 100 sites to twice as many, it changed by 7% for that jump and by 4% for one of Al in CuAl2. Twice as many images changed it by 2% or less for Mn in Cu and Nb in Al3Nb, by 3 and 12 µΩ·cm (17% and nearly all, of values near zero) for Ir in IrAl and Rh in RhSi, and by 6 to 48% for Co in Cu, Rh, Ir, W and Co2Si, whose electronic state seems to switch on the way. A band of 11 images changed it by at most 5% in five crooked jumps, and twice the broadening raised Mo's by 11%. On unrelaxed jumps in PBEsol, a rough second route through the program's own linear response gave the force at the top within about 15% in Cu and Al and 35% in Mo. The single relaxation time is untested, and matters most where electrons and holes nearly cancel.", "lab check": "This method missed its lab check. Against 14 firmly measured effective charges times resistivities, nearly all in noble or simple metals, the main method had the wrong sign in 1 (sodium, whose cold cell distorted), and erred by a factor of 1.7 on average, with a wrong sign counted as tenfold. Against 14 less certain ones it had the wrong sign in 4, and the factor was 3.3. In transition metals its sign was wrong in 3 of 4. Most measurements include the direct force, and laboratories differ severalfold. We found none for Ru, Mo, Rh, Ir, W or a compound.", "host": {"formula": "Cu", "structure": "fcc", "space group": "Fm-3m (225)", "a, b and c in r²SCAN, Å": [3.576, 3.576, 3.576]}, "jump": {"sites": "from the Cu site to another", "length, Å": 2.53, "in units of a, b and c": [0.0, 0.5, 0.5]}, "result": {"about": "K is the current's work over the whole jump, divided by the jump's length, the charge e and the current density. It's negative where the atom is pushed along the electrons' flow, towards the anode, and K over the metal's resistivity is the wind's part of this jump's effective charge Z*. The field's direct force isn't in it. An element's measured Z* combines all the jumps that carry it through the crystal, and a solute's also has the flow of vacancies around it.", "the wind's coefficient K, in µΩ·cm, for a current along the jump": {"r²SCAN": -44, "PBEsol": -46, "RPBE": -42, "LAK": -37}, "K with the Fermi level 0.05 eV lower and higher, in r²SCAN": [-43, -45], "direction": "As calculated, with the current along the jump, the wind pushes it along the electrons' flow in each method, and their range is 21% of their mean.", "the size of its mean force at 10 MA/cm², in r²SCAN, eV/µm": 0.044, "the highest energy over the start, with no current, eV": {"r²SCAN": 0.58, "PBEsol": 0.61, "RPBE": 0.5}, "rates": {"about": "The common logarithm of (kT/h) exp(−E/kT), per second, for this jump once the vacancy is there, with the highest energy as E. The prefactor is assumed, so it may be a power of ten or two off. In our tests, larger cells changed such barriers by up to 7%, or by up to about 2.5 powers of ten at 105 °C.", "105 °C": {"r²SCAN": 5.2, "PBEsol": 4.8, "RPBE": 6.2}, "400 °C": {"r²SCAN": 8.8, "PBEsol": 8.6, "RPBE": 9.4}}}, "along the path, in r²SCAN": {"the atom's progress along the jump at each image, Å": [0.15, 0.37, 0.64, 0.95, 1.26, 1.58, 1.89, 2.16, 2.38], "energy at each image, eV": [0.0, 0.07, 0.26, 0.48, 0.58, 0.48, 0.26, 0.07, 0.0], "K in each stretch between images, µΩ·cm": [-21, -38, -58, -72, -72, -58, -38, -21], "its nearest atoms in r²SCAN, Å": {"at the start": ["4 Cu at 2.54", "2 Cu at 2.58", "4 Cu at 2.63", "1 Cu at 2.69"], "at the top": ["4 Cu at 2.44", "4 Cu at 2.77"]}, "the whole defect's resistivity, µΩ·cm per at.%": {"by our script, with Ziman's formula, along the jump": {"at the start": 1.67, "at the middle image": 3.04}, "at the start, as a mean over directions": {"by that formula": 1.75, "by the program's own solver, in r²SCAN": 1.68}}}, "series": ["The electrons' wind on dissolved Ag in conductors for wiring", "The electrons' wind on atoms that jump 2.53 Å into a vacancy of Cu"], "structures, in r²SCAN": {"crystal": {"primitive vectors, Å": [[0.0, 1.7879, 1.7879], [1.7879, 0.0, 1.7879], [1.7879, 1.7879, 0.0]], "atoms, Å": ["Cu 0 0 0"], "supercell, in primitive vectors": [[4, 0, 0], [0, 4, 0], [0, 0, 4]]}, "the jump's two sites, Å": [[0.0, 0.0, 0.0], [0.0, 1.7879, 1.7879]], "the atom and its nearest at the start, from its first site": ["Ag 0.001 0.106 0.107", "Cu 1.858 0.002 1.841", "Cu 1.859 1.84 0.003", "Cu -1.859 1.84 0.003", "Cu -1.859 0.002 1.841", "Cu -0.001 -1.813 1.832", "Cu -0.001 1.831 -1.813", "Cu 1.808 0.01 -1.802", "Cu -1.808 0.01 -1.803", "Cu 1.808 -1.804 0.011", "Cu -1.809 -1.803 0.01", "Cu 0 -1.797 -1.797", "Cu 0 0.021 3.539", "Cu 0 3.538 0.02", "Cu 3.585 0 0.001", "Cu -3.585 0 0", "Cu 0 -3.572 0.005", "Cu 0 0.005 -3.572"], "the atom and its nearest at the top, from its first site": ["Ag 0 0.894 0.894", "Cu 2.022 1.865 -0.076", "Cu 2.022 -0.076 1.864", "Cu -2.022 -0.077 1.864", "Cu -2.022 1.864 -0.076", "Cu 0.001 3.52 0.001", "Cu -0.001 -1.732 1.787", "Cu -0.001 1.786 -1.732", "Cu 0.001 0.002 3.52", "Cu -1.757 1.764 3.52", "Cu 1.757 0.024 -1.732", "Cu 1.759 1.764 3.521", "Cu -1.757 3.522 1.764", "Cu 1.757 -1.734 0.024", "Cu -1.759 -1.734 0.023", "Cu -1.759 0.023 -1.734", "Cu 1.759 3.522 1.765", "Cu 0 -1.749 -1.75", "Cu 0 3.538 3.538"]}, "run_times": ["r²SCAN relaxation of the perfect crystal (1 atoms): 4 s on 8 vCPUs (AMD EPYC).", "r²SCAN relaxations and nudged elastic band in the DFT code (63 atoms): 1,088 s on 16 vCPUs (AMD EPYC).", "r²SCAN single points along a jump, with their models in local orbitals, in the DFT code (63 atoms): 810 s on 16 vCPUs (Intel Xeon 6975P-C).", "PBEsol stresses of the perfect crystal, for its volume, in the DFT code (1 atoms): 5 s on 8 vCPUs (AMD EPYC).", "PBEsol single points along a jump, with their models in local orbitals, in the DFT code (63 atoms): 1,550 s on 16 vCPUs (Intel Xeon).", "RPBE stresses of the perfect crystal, for its volume, in the DFT code (1 atoms): 6 s on 8 vCPUs (AMD EPYC).", "RPBE single points along a jump, with their models in local orbitals, in the DFT code (63 atoms): 577 s on 16 vCPUs (Intel Xeon 6975P-C).", "LAK stresses of the perfect crystal, for its volume, in the DFT code (1 atoms): 6 s on 8 vCPUs (AMD EPYC).", "LAK single points along a jump, with their models in local orbitals, in the DFT code (63 atoms): 753 s on 16 vCPUs (Intel Xeon 6975P-C).", "r²SCAN residual resistivity in the DFT code (63 atoms): 73 s on 16 vCPUs (AMD EPYC)."]}